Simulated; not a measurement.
{"formula": "BaBi2Nb2O9", "space_group": "I4/mmm", "property": "Seebeck coefficient against doping and temperature", "of": {"carriers": "electrons"}, "method": {"name": "Boltzmann equation at a constant relaxation time, on HSE06's bands with spin–orbit coupling", "program": "The DFT code and BoltzTraP2 26.3.1", "known_error": "In our only tests with gaps over 1 eV in r²SCAN, on three oxides and TiCoSb, whose gaps reach 2.2 eV, it fell short of all 14 measured coefficients, typically by a third. Our tests had bands that were fitted to HSE06's levels at fewer k-points. Our checks add no k-points between the lines that a note describes, so a value can occasionally be off by several times what they show, above all where many bands cross near an edge, as in a supercell."}, "notes": ["Each mass is that of one parabolic band with as many electrons and the same conductivity or Seebeck coefficient.", "While one sign of carrier conducts, the coefficient depends on how the relaxation time changes with energy, and not on its length. The second set of values has scattering in proportion to the density of states, which in doped crystals missed measurements by more, nearly always falling short, and sometimes had the wrong sign.", "Doping only moves the Fermi level in the static crystal's bands, which is crude at 10²¹ per cm³. Phonon drag and polarons are left out, and whether the crystal can be so doped or so heated isn't calculated.", "The remaining notes are on the crystal's structure and ground state.", "The gap in r²SCAN is typically 20 to 30% too narrow, by our tests."], "caution": "Some of these results are doubtful; see the notes after them.", "values": {"net_doping_per_cm3": [1e+18, 1e+19, 1e+20, 1e+21], "seebeck_coefficient_microvolt_per_K": {"300 K": [-507, -313, -152, -45], "600 K": [-626, -428, -241, -82], "900 K": [-682, -484, -290, -111]}, "seebeck_coefficient_with_scattering_by_density_of_states_microvolt_per_K": {"300 K": [-436, -239, -74, -38], "600 K": [-549, -352, -174, -66], "900 K": [-621, -423, -236, -86]}, "seebeck_coefficient_by_axis_microvolt_per_K": {"a": {"300 K": [-506, -312, -152, -46], "600 K": [-626, -429, -242, -83], "900 K": [-683, -485, -291, -112]}, "c": {"300 K": [null, null, null, 51], "600 K": [null, null, null, 49], "900 K": [null, null, null, 28]}}, "conductivity_over_relaxation_time_1e18_per_ohm_m_s": {"300 K": [0.053, 0.52, 4.5, 37], "600 K": [0.043, 0.43, 4.1, 37], "900 K": [0.039, 0.39, 3.9, 36]}, "conductivity_over_relaxation_time_by_axis_1e18_per_ohm_m_s": {"a": {"300 K": [0.077, 0.76, 6.5, 56], "600 K": [0.063, 0.62, 6.0, 55], "900 K": [0.058, 0.58, 5.7, 53]}, "c": {"300 K": [null, null, null, 0.62], "600 K": [null, null, null, 0.62], "900 K": [null, null, null, 0.56]}}, "fermi_level_above_the_conduction_band_bottom_eV": {"300 K": [-0.09, -0.03, 0.05, 0.23], "600 K": [-0.25, -0.13, 0.0, 0.22], "900 K": [-0.42, -0.24, -0.06, 0.21]}, "conductivity_mass_in_electron_masses": {"300 K": [0.54, 0.55, 0.63, 0.75], "600 K": [0.66, 0.66, 0.69, 0.77], "900 K": [0.72, 0.72, 0.73, 0.79]}, "seebeck_mass_in_electron_masses": {"300 K": [1.1, 1.1, 1.3, 1.5], "600 K": [1.4, 1.4, 1.5, 1.4], "900 K": [1.4, 1.4, 1.4, 1.4]}, "highest_power_factor_over_relaxation_time_1e10_W_per_m_K2_s": {"300 K": 11, "600 K": 31, "900 K": 49}, "doping_at_that_power_factor_per_cm3": {"300 K": 3e+20, "600 K": 4e+20, "900 K": 5e+20}, "seebeck_coefficient_at_that_power_factor_microvolt_per_K": {"300 K": -99, "600 K": -140, "900 K": -156}, "with_a_coefficient_of_at_least_100_microvolt_per_K": {"highest_power_factor_over_relaxation_time_1e10_W_per_m_K2_s": {"300 K": 11}, "doping_at_that_power_factor_per_cm3": {"300 K": 3e+20}, "seebeck_coefficient_at_that_power_factor_microvolt_per_K": {"300 K": -101}}, "gap_of_these_bands_eV": 2.82}, "structure": {"cell": {"a": 3.943, "c": 24.663}, "sites": [["Ba", "2a", 0, 0, 0], ["Bi", "4e", 0, 0, 0.2012], ["Nb", "4e", 0, 0, 0.4105], ["O", "2b", 0, 0, 0.5], ["O", "4d", 0, 0.5, 0.25], ["O", "4e", 0, 0, 0.3351], ["O", "8g", 0, 0.5, 0.0822]], "relaxed_in": "r²SCAN", "starting_structure": "a calculated one from the Open Quantum Materials Database"}, "ground_state": {"method": "r²SCAN", "program": "dft", "energy_above_hull_meV_per_atom": 21, "magnetic_order": "none"}, "notes_on_the_results": {"notes": ["HSE06's levels were calculated at every k-point. A rough fit to them, from r²SCAN's bands, served only to choose the first of those k-points.", "The bands have a gap of 2.82 eV, against a gap of 1.89 eV in r²SCAN with spin–orbit coupling.", "The sums count the calculated bands' states within 1.2 eV of the band edges, with BoltzTraP2's limit on the Fermi function's argument (fd._FD_XMAX) set to 60. For the second set, our script finds the mean squared velocity at each energy in bins of 0.005 meV, on up to eight randomly shifted k-meshes.", "BoltzTraP2 interpolated the bands from 360 k-points that symmetry leaves distinct, and misses further points near the edges by about 1 meV. The crystal's lattice planes lie up to 12.3 Å apart, so each k-point near a band edge was put on a line of 16 across the zone, at right angles to those planes. As a check, the sums were repeated with lines of half as many, and with a Fourier series that is smoother from one line to the next, each time with other random shifts. That changes the given tables of Seebeck coefficients and conductivities by 5% or less, with a coefficient's size taken as at least 86 μV/K and at most 500. Any that it changes by over 5%, or doesn't give, is null, as is an axis's coefficient wherever its conductivity is. So is any mass or power factor that rests on one, or itself changes by over 10%, or whose best doping isn't settled.", "The values without an axis are for grains of all orientations side by side. It can conduct under 5% as well along c as it does at best, so the coefficient there is of little use.", "The highest power factor is sought among the dopings of 10¹⁷ to 10²¹ per cm³ that give the coefficient the carriers' own sign, and leave the Fermi level within 0.5 eV of the gap. At 300 K its coefficient is under 100 μV/K in size, so the carriers' own conduction of heat would leave a poor thermoelectric.", "The remaining notes are on the crystal's structure and ground state.", "The crystal lies 21 meV per atom above another structure of this formula, one from the Materials Project in space group Cmc2_1."]}, "run_times": {"this_property": ["r²SCAN+SOC single point with band energies, 4 runs (14 atoms, 49 k-points): from 8 s (bands at 6 k-points) to 21 s (bands at 77 k-points) on 16 vCPUs (AMD EPYC), summing to 60 s.", "r²SCAN+SOC single point with band energies (14 atoms, 49 k-points, bands at 2 k-points): 11 s on 4 vCPUs (AMD EPYC).", "Gaussian-process model of a hybrid's correction to the bands, 4 runs: 1 s each on 4 vCPUs, summing to 4 s.", "HSE06+SOC single point with band energies, 7 runs (14 atoms, 25 k-points, light settings): from 82 s (bands at 12 k-points) to 16 min (bands at 125 k-points) on 16 vCPUs, summing to 52 min.", "BoltzTraP2, band interpolation and Boltzmann transport, 3 runs (14 atoms, 11 bands): from 22 s (197 irreducible k-points) to 28 s (360 irreducible k-points) on 4 vCPUs (AMD EPYC), summing to 72 s.", "Together these used 14 vCPU-hours."]}}